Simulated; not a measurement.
{"formula": "NaBaIrH6", "space_group": "F-43m", "property": "refractive index and optical absorption", "method": {"name": "r²SCAN with spin–orbit coupling, by independent particles, with the shift that would give HSE06's gap without the coupling, and without excitons, local fields or phonons", "program": "dft", "known_error": "In our tests it missed 15 measured gaps of compounds of Tl, Pb or Bi by 0.4 eV on average, mostly too low, and eight refractive indices were 4% too high."}, "notes": ["Each transition is smeared by 0.1 eV, which limits how well an onset is placed.", "If this gap lies between the filled and the empty d levels of Ir, excitations within that shell can absorb light far below it.", "The onsets share the error of HSE06's gap. In our tests on nine compounds of Pd, Pt or Ir without moments, none an oxide, fluoride or chloride, HSE06 missed the measured gap by 0.3 eV on average, either way.", "The remaining notes are on the crystal's structure and ground state.", "The gap in r²SCAN is typically 20 to 30% too narrow, by our tests.", "With spin–orbit coupling a gap in r²SCAN is usually too narrow, so it needn't be nearer the real one than the gap without."], "structure": {"cell": {"a": 7.789}, "sites": [["Na", "4a", 0, 0, 0], ["Ba", "4b", 0.5, 0.5, 0.5], ["Ir", "4c", 0.25, 0.25, 0.25], ["H", "24g", 0.0351, 0.25, 0.25]], "relaxed_in": "r²SCAN", "starting_structure": "a calculated one from the Materials Project"}, "values": {"refractive_index_at_long_wavelengths": 1.9, "electronic_permittivity": 3.6, "refractive_index_at_589_nm": 1.94, "abbe_number": 30, "onset_of_direct_absorption_at_1_per_μm_eV": 4.78, "onset_above_band_gap_eV": 0.57, "onset_of_direct_absorption_at_10_per_μm_eV": 5.43, "direct_absorption_at_589_nm_per_μm": 0, "efficiency_of_an_ideal_solar_cell_0.5_μm_thick_by_direct_absorption_percent": 0.0}, "ground_state": {"method": "r²SCAN", "program": "dft", "energy_above_hull_meV_per_atom": 0, "magnetic_order": "none"}, "notes_on_the_results": {"notes": ["Every transition is moved up by 0.97 eV, which without the coupling would make the least direct gap 4.58 eV, as in HSE06. The coupling narrows r²SCAN's least direct gap by 0.29 eV, to 3.32 eV, which the shift makes 4.30 eV. It narrows r²SCAN's band gap by 0.34 eV, and the same change turns the 4.55 eV in HSE06 into 4.21 eV.", "Direct absorption that is under 1 per μm, but can still matter in a thick piece, begins at the least direct gap of 4.30 eV.", "Up to 11 eV, the mean ε₂, smoothed, has a peak of 7.6 at 8.1 eV.", "Without the coupling, by the same functional and shift, absorption would reach 1 per μm at 4.82 eV, which is 0.27 eV above its band gap of 4.55 eV; the index at 589 nm would be 1.94; the Abbe number would be 29.8; a film's efficiency would be 0.0%."]}, "run_times": {"this_property": ["HSE06 single point with band energies (9 atoms, 4×4×4 k-mesh, bands at 1 k-point): 10 s on 16 vCPUs (AMD EPYC).", "r²SCAN+SOC single point with band energies (9 atoms, 4×4×4 k-mesh, with a search for the band edges over many further k-points): 6 s on 16 vCPUs (AMD EPYC).", "r²SCAN+SOC single point with independent-particle optics (9 atoms, 5×5×5 k-mesh, 30×30×30 k-mesh for the optics, 74 empty bands): 5.4 min on 16 vCPUs (AMD EPYC).", "r²SCAN single point with independent-particle optics (9 atoms, 5×5×5 k-mesh, 30×30×30 k-mesh for the optics, 37 empty bands): 46 s on 16 vCPUs (AMD EPYC).", "r²SCAN single point with independent-particle optics (9 atoms, 5×5×5 k-mesh, 37 empty bands): 15 s on 4 vCPUs (AMD EPYC).", "Together these used 1.7 vCPU-hours."]}}